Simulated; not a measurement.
{"formula": "CaMnRuO6", "space_group": "P312", "property": "orbital make-up of the electronic states", "method": {"name": "r²SCAN+U (U = 1.7 eV on Mn), with Löwdin's projections of the states", "program": "our DFT code", "known_error": "In our tests on eleven compounds of Cr to Ni, VASP's U, which acts on other orbitals than our DFT code's, gave the d states 1 to 9 points more of the valence edge, in one made the lowest empty state another band's, and moved the d states' centre up by up to 0.4 eV and the anion's p down by up to 0.6 in the five where those were compared, while another choice of orbitals often changes a share by 10 to 60% of itself."}, "notes": ["Our DFT code projects the states on free atoms' orbitals, made orthogonal by Löwdin's method, and our own script averages over energy, so counts and shares are approximate.", "A shell's centre is the mean energy of the middle 80% of its filled states, over all its element's atoms, and its marks are the means around their 10% and 90% points. Its count includes its share of the bonds, so a formally empty shell has one too.", "What a shell has below the lowest energy that is counted, as in the 2s bands of N, O and F, is left out, so its count can be short.", "Energies are from the Fermi level, and states are counted down to −12 eV. A shell may have gaps between its marks, so its centre is a mean and needn't be a level. Weight in a distant band can pull a mark far out, and the centre too.", "The U lowers the filled states of the shell that it acts on and raises the empty ones, so these figures depend on its size.", "Densities of states are of both spins, and are converged to about 5%, except beside narrow peaks and in dips. Those at the Fermi level are averaged over about 0.1 eV, so beside a steep edge they take in its tail.", "The rest of the states lies in shells that aren't named, such as most elements' outer s, or in no orbital, as between the atoms. Most metals' empty p shells aren't projected on, so their neighbours' counts and shares take in part of that weight.", "The empty d shell of Ca is projected on for the shares, and not for the counts.", "The d shell of Ca is wide enough to take in part of the neighbours' states, so its weight at the Fermi level can be too high.", "The remaining notes are on the crystal's structure and ground state.", "r²SCAN+U can choose the wrong magnetic order, or give one to a crystal that really has none."], "caution": "The crystal's structure or ground state is in some doubt; see the notes after the results.", "values": {"filled_shells": {"Mn 3d": {"electrons_per_atom": 4.8, "centre_eV": -4.25, "lower_mark_eV": -6.3, "upper_mark_eV": -1.5}, "Ru 4d": {"electrons_per_atom": 5.4, "centre_eV": -4.82, "lower_mark_eV": -6.4, "upper_mark_eV": -0.6}, "O 2p": {"electrons_per_atom": 4.9, "centre_eV": -3.2, "lower_mark_eV": -6.1, "upper_mark_eV": -1.2}}, "states_at_the_fermi_level_per_eV_per_atom": 0.5, "mean_states_per_eV_per_atom_in_ranges_from_the_fermi_level": {"−1.5 to 0 eV": 0.42, "−0.3 to 0 eV": 0.37, "0 to 0.3 eV": 0.34, "0 to 1.5 eV": 0.29}, "shares_at_the_fermi_level_percent": {"O 2p": 58, "Ru 4d": 36, "Mn 3d": 2, "Ca 3d": 1, "the rest": 2}, "states_at_the_fermi_level_per_eV_per_atom_of_its_element": {"Ca 3d": 0.047, "Mn 3d": 0.097, "Ru 4d": 1.63, "O 2p": 0.43}}, "structure": {"cell": {"a": 5.021, "c": 4.993}, "sites": [["Ca", "1a", 0, 0, 0], ["Mn", "1d", "1/3", "2/3", 0.5], ["Ru", "1f", "2/3", "1/3", 0.5], ["O", "6l", 0.0036, 0.3747, 0.7088]], "relaxed_in": "r²SCAN+U (U = 1.7 eV on Mn)", "starting_structure": "a calculated one from the Alexandria database"}, "ground_state": {"method": "r²SCAN+U", "program": "our DFT code", "energy_above_hull_meV_per_atom": 35, "magnetic_order": "ferrimagnetic", "kind_of_order_is_decided_in_this_method": false}, "notes_on_the_results": {"notes": ["Within 1.5 eV of the Fermi level the density of states, per eV and atom and averaged over about 0.1 eV, is highest (0.87) at −1.45 eV. It stays above half of that from −2.88 to −1.27 eV, which reaches beyond those 1.5 eV. Unaveraged, it is under 0.002, as in a gap or a very light band, from about +0.42 to +0.82 eV.", "The remaining notes are on the crystal's structure and ground state.", "The magnetic order is undecided, since the lowest states are too close to rank with confidence.", "The Ru ions lie on a symmetry axis and, by a rough count from the net moment, may have their d level partly filled. Uniform strains that split it led to no clearly lower state, but no run started from a Jahn–Teller distortion that alternates from ion to ion. So r²SCAN+U could have missed a gap that needs such a distortion, or an order of the orbitals or charges.", "The electrons with a U may settle in several states, and this is the lowest that a search found in this cell.", "The crystal comes out as a metal with its U, which suits insulators: a U favours moments, and an order of charges or orbitals that would open a gap can be missed.", "The ground state leaves out spin–orbit coupling, which is strong on Ru, and can change or remove the moments, and with them the order and any gap."]}, "run_times": {"this_property": ["Our DFT code, r²SCAN+U single point with density of states, 2 runs (9 atoms, 448 k-points, 2,925-point k-mesh for the density of states, spin-polarised): 39 to 47 s each on 16 vCPUs (AMD EPYC).", "Of these, the runs added for the analysis of the shells (methods run: r²SCAN+U) used 13 vCPU-minutes.", "Of these, the runs added for the analysis of the Fermi level (methods run: r²SCAN+U) used 10 vCPU-minutes.", "A calculation may also rest on runs that weren't added for it."]}}